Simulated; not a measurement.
{"formula": "TiFe", "space_group": "Pm-3m", "property": "sound speeds, the Debye temperature, and rough estimates of the thermal conductivity", "method": {"name": "Christoffel's equation for sound, starting from the crystal as relaxed in PBE", "program": "dft", "run_in": "PBE", "by_quantity": ["Debye temperature, longitudinal speed of sound, transverse speed of sound: PBE, from the elastic constants"], "in_general": "The elastic constants, from strained cells in the ground state's own method, give the speeds and the Debye temperature. Cahill's model gives the conductivity of a glass, and Slack's formula a rough one for the crystal, with no scattering calculated and the anharmonicity guessed from Poisson's ratio. In our test on 51 measured crystals, with r²SCAN's elastic constants, Slack's was typically off by a factor of 2.6, either way. The ground state's own program gives the stresses. Our own scripts fit the elastic constants to them, and apply the published formulas."}, "values": {"longitudinal_sound_speed_of_a_polycrystal_in_km/s": 6.98, "shear_sound_speed_of_a_polycrystal_in_km/s": 3.84, "Debye_mean_of_the_sound_speeds_in_km/s": 4.24, "highest_sound_speed_in_any_direction_in_km/s": 7.61, "lowest_sound_speed_in_any_direction_in_km/s": 3.37, "acoustic_impedance_of_a_polycrystal_in_MRayl": 46.6, "Debye_temperature_from_the_elastic_constants_in_K": 539, "least_lattice_thermal_conductivity_at_300_K_by_Cahill's_model_in_W/(m_K)": 1.21, "lattice_thermal_conductivity_at_300_K_by_Slack's_formula_in_W/(m_K)": null}, "structure": {"cell": {"a": 2.954}, "sites": [["Ti", "1a", 0, 0, 0], ["Fe", "1b", 0.5, 0.5, 0.5]], "relaxed_in": "PBE", "starting_structure": "a measured one from the Crystallography Open Database"}, "notes_on_the_results": {"notes": ["Sound, from the elastic constants by the DFT code's PBE: in a polycrystal 6.98 km/s lengthwise and 3.84 in shear, from a bulk modulus of 194 GPa, a shear modulus of 98.6 GPa and a density of 6.68 g/cm³. Its acoustic impedance is 46.6 MRayl.", "The three waves' speeds in km/s are 7.61, 3.37 and 3.37 along a. Over all directions they range from 3.37 to 7.61.", "Debye temperature: 539 K, from a mean speed of 4.24 km/s, which is over the single crystal's directions and weights the slowest waves most.", "Cahill's model gives 1.21 W/(m K) at 300 K for the conductivity that its lattice would have as a glass, which is roughly the least that it could have.", "In PBE it is a metal, whose electrons carry and scatter heat, so Slack's estimate is left out."]}, "run_times": {"this_calculation": ["PBE relaxation in a fixed cell for the elastic constants, 2 runs (2 atoms, 28×28×28 k-mesh, 1 step): 6 s each on 16 vCPUs (Intel Xeon)."]}}